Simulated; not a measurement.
{"formula": "Nb3SCl7", "space_group": "P3m1", "property": "electric field gradients and quadrupole couplings", "method": {"name": "r²SCAN+rVV10", "program": "dft", "known_error": "In our tests on 74 crystals, 83 quadrupole couplings of various elements lay typically 10% from the measured ones, and within 25% four times in five, though small ones can be far off."}, "notes": ["The gradients are for atoms at rest. Vzz is the tensor's principal value of largest size. A coupling is the size of eQVzz/h, for the isotope's tabulated quadrupole moment Q (Stone, IAEA, INDC(NDS)-0833, 2021). A site's number counts its element's sites in the structure's order."], "caution": "Some of these results are doubtful; see the notes after them.", "values": {"sites": {"Nb": {"Vzz_1e21_V_per_m2": -9.8, "asymmetry": 0.04, "isotope": "93Nb", "quadrupole_coupling_size_MHz": 75.8, "highest_NQR_line_MHz": 12.6}, "S": {"Vzz_1e21_V_per_m2": -1.9, "asymmetry": 0.0, "isotope": "33S", "quadrupole_coupling_size_MHz": 3.19, "highest_NQR_line_MHz": 1.6}, "Cl1": {"Vzz_1e21_V_per_m2": -3.44, "asymmetry": 0.0, "Vzz_axis": "along c", "isotope": "35Cl", "quadrupole_coupling_size_MHz": 6.79, "highest_NQR_line_MHz": 3.39}, "Cl2": {"Vzz_1e21_V_per_m2": 8.1, "asymmetry": 0.8, "Vzz_axis": "at right angles to c", "isotope": "35Cl", "quadrupole_coupling_size_MHz": 16.0, "highest_NQR_line_MHz": 8.82}, "Cl3": {"Vzz_1e21_V_per_m2": -5.33, "asymmetry": 0.26, "Vzz_axis": "at 89° to its shortest bond (to Nb)", "isotope": "35Cl", "quadrupole_coupling_size_MHz": 10.5, "highest_NQR_line_MHz": 5.33}}}, "structure": {"cell": {"a": 6.803, "c": 6.062}, "sites": [["Nb", "3d", 0.1387, 0.8613, 0], ["S", "1a", 0, 0, 0.2866], ["Cl", "1b", "1/3", "2/3", 0.7767], ["Cl", "3d", 0.5006, 0.4994, 0.2219], ["Cl", "3d", 0.8314, 0.1686, 0.742]], "relaxed_in": "r²SCAN+rVV10", "starting_structure": "a calculated one, made by putting other elements into a structure from the Materials Project or the Crystallography Open Database and relaxing it with the learned potential PET-OMat"}, "ground_state": {"method": "r²SCAN+rVV10", "program": "dft", "energy_above_hull_meV_per_atom": 0, "magnetic_order": "none"}, "notes_on_the_results": {"notes": ["By Löwdin's projections, Cl1's p orbital along the axis of Vzz holds 1.85 electrons, and the two across it 1.78 each on average; Cl2's p orbital along the axis of Vzz holds 1.70 electrons, and the two across it 1.84 each on average; Cl3's p orbital along the axis of Vzz holds 1.80 electrons, and the two across it 1.72 each on average. These counts move charge from anions to cations, so they compare only between sites with like neighbours, and to about 0.03 electron. In our tests an imbalance of under 0.2 electron followed the gradient poorly.", "Where the asymmetry is near 1, Vzz's sign and axis say little.", "The remaining notes are on the crystal's structure and ground state.", "At its size, the gap in r²SCAN+rVV10 is typically 20 to 40% too narrow, by our tests, and can be under half the real one."]}, "run_times": {"this_property": ["r²SCAN+rVV10 single point with electric field gradients (11 atoms, 180 k-points): 30 s on 4 vCPUs (Intel Xeon).", "r²SCAN+rVV10 single point (11 atoms, 180 k-points): 29 s on 4 vCPUs (Intel Xeon).", "Together these used 3.9 vCPU-minutes."]}}